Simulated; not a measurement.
{"formula": "Ba4Au3Ge20", "space_group": "Pm-3n", "property": "relaxed structure and ground state", "method": {"name": "RPBE", "program": "dft", "in_general": "The crystal is relaxed with density functional theory in a plane-wave PAW code, using RPBE, a GGA functional, with spin. DFT starts from a learned potential's guess (PET-MAD or PET-OMat) where that lies near the starting structure, and from the starting structure too where the guess goes far. A few collinear magnetic orders are tried wherever a moment survives, and the relaxation keeps the starting symmetry unless such an order lowers it. All this is at 0 K, for perfectly ordered crystals, without zero-point energy, spin–orbit coupling, a Hubbard U or long-range dispersion forces."}, "values": {"volume_Å3_per_atom": 25.23, "density_g_per_cm3": 6.32, "formation_energy_eV_per_atom": -0.312, "band_gap_eV": 0.0, "magnetic_order": "none"}, "structure": {"cell": {"a": 11.086}, "sites": [["Ba", "2a", 0, 0, 0], ["Ba", "6c", 0.25, 0, 0.5], ["Au", "6d", 0.25, 0.5, 0], ["Ge", "16i", 0.183, 0.183, 0.183], ["Ge", "24k", 0, 0.1167, 0.3088]], "relaxed_in": "RPBE", "starting_structure": "a calculated one from the Materials Project", "before_relaxation": {"space_group": "Pm-3n", "cell": {"a": 11.004}, "sites": [["Ba", "2a", 0, 0, 0], ["Ba", "6c", 0.25, 0, 0.5], ["Au", "6d", 0.25, 0.5, 0], ["Ge", "16i", 0.1831, 0.1831, 0.1831], ["Ge", "24k", 0, 0.1167, 0.3086]]}}, "notes_on_the_results": {"notes": ["Relaxed Ba₄Au₃Ge₂₀: space group Pm-3n, 54 atoms in the primitive cell, 25.23 Å³ per atom, 6.32 g/cm³", "Neighbours: Ba1 has 20 Ge (8 at 3.51 and 12 at 3.66 Å). Ba2 has 16 Ge (8 at 3.72 and 8 at 4.13 Å) and 4 Au at 3.92 Å [4 more Ge at 4.30 Å]. Au has 4 Ge at 2.58 Å and 4 Ba at 3.92 Å. Ge1 has 4 Ge at 2.57 Å, 4 Ba (1 at 3.51 and 3 at 4.13 Å) and 3 Au at 4.13 Å [9 more Ge at 4.06 to 4.16 Å]. Ge2 has 3 Ge (2 at 2.57 and 1 at 2.59 Å), 1 Au at 2.58 Å and 3 Ba (1 at 3.66 and 2 at 3.72 Å) [1 more Ba at 4.30 Å].", "Formation energy: −0.312 eV per atom, from bcc Ba (space group Im-3m), fcc Au (space group Fm-3m) and Ge (space group Fd-3m).", "Magnetism: no moments survive from a start with parallel spins.", "Band gap (RPBE): none, so it is a metal. Its Fermi level lies about 0.2 eV below a gap of about 0.4 eV, with 2 holes between them for every 54 atoms. The density of states at the Fermi level, averaged over about 0.1 eV, is 0.29 per eV per atom."]}, "run_times": {"this_calculation": ["The learned potential PET-MAD, first guess at the structure, which DFT may not use (54 atoms): 13 s on 4 vCPUs (AMD EPYC).", "RPBE single point, 3 runs (54 atoms): from 24 s (32 k-points, spin-polarised, light settings) to 57 s (3×3×3 k-mesh, spin-polarised) on 16 vCPUs (Intel Xeon), summing to 1.9 min.", "RPBE single point (54 atoms, 32 k-points, light settings): 28 s on 4 vCPUs (AMD EPYC).", "RPBE relaxation (54 atoms, 32 k-points, 5 steps): 24 s on 16 vCPUs (AMD EPYC).", "RPBE single point with band energies, 2 runs (54 atoms, 32 k-points, bands at 19 k-points): 41 to 46 s each on 16 vCPUs (Intel Xeon).", "Together these used 62 vCPU-minutes."]}}